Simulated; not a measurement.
{"formula": "Li4PtRhO6", "space_group": "C2", "property": "band gap", "method": {"name": "HSE06, without phonons or spin–orbit coupling", "program": "dft", "known_error": "In our one test on a magnet of a 4d or 5d metal HSE06's gap was about 2 eV wider than the measured one, and in 44 magnetic insulators of 3d metals it missed by 0.7 eV on average."}, "notes": ["Whether the gap is direct is judged in the zone of the magnetic cell, which is twice as large as the crystal's primitive cell and folds its bands.", "Spin–orbit coupling, which is left out, may change this gap.", "An atomic sphere holds only a third to three quarters of a 4d or 5d ion's spin.", "The remaining notes are on the crystal's structure and ground state.", "The magnetic orders were compared without spin–orbit coupling, which is strong on Rh, and can change which is lowest.", "r²SCAN can choose the wrong magnetic order, or give one to a crystal that really has none."], "caution": "Some of these results are doubtful; see the notes after them.", "structure": {"cell": {"a": 5.189, "b": 8.804, "c": 5.091, "beta": 110.08}, "sites": [["Li", "2a", 0, 0, 0], ["Li", "2a", 0, 0.3181, 0], ["Li", "2a", 0, 0.647, 0], ["Li", "2b", 0, 0.1508, 0.5], ["Pt", "2b", 0, 0.8211, 0.5], ["Rh", "2b", 0, 0.4867, 0.5], ["O", "4c", 0.2363, 0.6534, 0.7397], ["O", "4c", 0.2492, 0.4816, 0.2642], ["O", "4c", 0.2492, 0.8313, 0.2715]], "relaxed_in": "r²SCAN", "starting_structure": "a calculated one from the Open Quantum Materials Database"}, "values": {"band_gap_eV": 1.59, "gap_type": "indirect", "least_direct_gap_eV": 1.65, "band_gap_with_spin_orbit_eV": null, "sizes_of_the_largest_moments_within_atomic_spheres_μB": {"Rh": 0.58, "O": 0.1}}, "ground_state": {"method": "r²SCAN", "program": "dft", "energy_above_hull_meV_per_atom": 9, "band_gap_eV": 0.25, "band_gap_with_spin_orbit_eV": 0.18, "magnetic_order": "antiferromagnetic"}, "notes_on_the_results": {"notes": ["HSE06 can hold up moments and open a false gap in a compound of a 4d or 5d metal that is really a metal, as many ruthenates and molybdates are.", "HSE06 with spin–orbit coupling isn't set up here for magnets. The change that the coupling makes in r²SCAN would leave a gap of 1.52 eV, but what it does to this partly filled shell there needn't hold in HSE06."]}, "run_times": {"this_property": ["HSE06 single point with band energies, 2 runs (24 atoms, 32 k-points, bands at 5 k-points, spin-polarised): 76 to 86 s each on 16 vCPUs (Intel Xeon)."]}}